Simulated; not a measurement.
{"material": "amorphous SiO₂/largely crystalline HfO₂ with an oxide layer of 75% Zr and 25% Nb", "family": "dipole layers between amorphous silica and largely crystalline hafnia", "design": {"dopant": "Nb", "codopant": "Zr", "share": 75}, "added_cations_1e14_per_cm2": {"Nb": 1.81, "Zr": 5.44}, "method": "Learned potentials made this structure. NEP89 quenched the two films, and PET-MAD relaxed them, and then, with every mass set to 25 u, melted the middle of the stack at 5000 K, held it at 3200 K for 4.5 ps, cooled it to 1400 K in 9 ps and then to 100 K, and relaxed it. r²SCAN at 500 eV (PAW, Γ point, dipole correction) then relaxed it for up to 12 steps, towards 0.12 eV/Å. Atoms tagged 0 stayed where the potentials put them, and those tagged 2 moved as one body. The undoped stacks' and crystalline oxides' values were calculated beforehand in the DFT code, with the same PAW files. A threshold shift is the vacuum step of a blank, which is the same stack with a layer of HfO₂, less this stack's.", "check_against_measurements": "This method missed its check: for six elements, differences between mean shifts were 0.32 V off, where 0.25 was allowed and predicting no change gives 0.44. That supports a large change's direction, and not its size. The other quantities are unchecked. No measured shift was compared for Nb. No measured shift was compared for Zr.", "limits": "There is no silicon channel, gate metal or fixed charge, and the layer was put at the interface by hand. The potentials have no explicit long-range electrostatics. PET-MAD's energies favour large dipoles more than r²SCAN's do, so it probably exaggerates differences between layers. The slab's free faces can set its gap. The melt's height is fixed by an assumed volume for each oxide, which the added thickness mostly repeats.", "note": "This is one small glass. Its step scatters from glass to glass by 0.6 to 1.2 V, depending on the layer, so only the mean of many is a prediction. A state's shares are as the DFT code divides it among the atoms, and another division would give other shares.", "zero_of_the_shifts": "The blank only adds HfO₂ to HfO₂, which should shift nothing, yet its vacuum step lies 0.26 ± 0.05 V from that of the stack with no layer, for an unknown cause. So the zero of these shifts is unsure by about that much, and those from the blank were mostly more negative than the measured ones. This layer's mean shift is negative from the blank and positive from the stack with no layer, so the calculation doesn't show which way it moves a threshold.", "threshold_shift_of_all_cells_V": {"mean": -0.087, "standard_error": 0.065, "cells": 128, "mean_from_the_stack_with_no_layer": 0.178}, "r2SCAN": {"vacuum_step_hafnia_less_silica_eV": -0.441, "slab_gap_eV": 2.764, "highest_filled_state_shares": {"Si": 0.0, "O": 0.95, "Hf": 0.05, "Zr": 0.0, "Nb": 0.0}, "lowest_empty_state_shares": {"Si": 0.03, "O": 0.32, "Hf": 0.0, "Zr": 0.03, "Nb": 0.62}, "threshold_shift_V": -0.952, "largest_force_left_eV_per_angstrom": 0.083, "dopants": {"Nb": {"effective_coordination_number": 5.03, "oxygen_bond_angstrom": 1.949, "share_of_its_oxygens_on_Si": 0.36, "share_of_its_oxygens_on_Hf": 0.27}, "Zr": {"effective_coordination_number": 4.64, "oxygen_bond_angstrom": 2.047, "share_of_its_oxygens_on_Si": 0.36, "share_of_its_oxygens_on_Hf": 0.4}}, "Si_O_Si_bridges": 42, "oxygens_on_one_Si": 12, "O_O_bonds": 0}, "structure_from_the_learned_potentials": {"cell_angstrom": [10.5, 10.5, 29.0], "elements": "Si O O O O O O O O O Si Si O Si O O O O O Si O O Si Si Si O O Si O O O O O Si Si Si Si O O O Si O Si O O Si O Si O O O O O O O Si Si O O Si O Si Si O O Si O O O O O Si Hf Hf O Hf Hf O O O Hf O Hf O O O O O O O O O O O Hf Hf O O O O O O O O O O O Hf O O O Hf O Hf Hf O Hf O O Hf O Hf Hf O O Hf O O Hf O O Hf Hf O Hf O O O Hf O Hf O O Hf Zr Zr O O O O O Zr Nb O Nb O O O O Zr O O O Zr Zr O O O O", "tags": "0100100000001111101000011001101000111101010101101010101100100110000111101112121222122222222111221122211212211212121112121222111221112121111212211111111111111111111111111", "positions_angstrom": [[1.001, 0.464, 6.095], [0.659, 9.19, 9.84], [0.733, 9.462, 5.468], [10.414, 1.648, 5.753], [2.882, 8.15, 10.485], [9.079, 9.995, 8.432], [3.467, 5.588, 7.307], [7.79, 6.24, 5.107], [2.524, 7.428, 5.482], [0.857, 7.606, 7.42], [3.625, 1.691, 6.558], [9.263, 5.832, 5.69], [8.691, 0.203, 11.408], [4.976, 9.86, 11.988], [6.46, 4.064, 11.332], [9.632, 2.296, 12.258], [3.737, 5.88, 11.264], [1.061, 4.887, 7.656], [1.384, 9.611, 12.354], [0.24, 6.236, 8.05], [2.949, 3.075, 7.045], [9.174, 3.035, 7.786], [0.988, 7.881, 5.817], [7.629, 5.121, 11.06], [2.888, 4.496, 11.12], [4.939, 6.402, 5.159], [7.831, 2.153, 5.729], [6.052, 2.667, 13.964], [0.276, 6.163, 9.644], [4.55, 7.909, 7.239], [5.207, 2.225, 9.78], [6.599, 3.22, 7.786], [0.977, 0.293, 7.701], [2.572, 4.368, 7.919], [9.287, 1.583, 10.833], [0.075, 10.404, 8.961], [10.05, 6.486, 11.031], [7.08, 9.08, 10.206], [10.41, 6.859, 5.097], [6.496, 9.888, 12.678], [3.802, 6.824, 6.274], [8.126, 2.37, 10.02], [9.294, 2.764, 6.163], [7.898, 4.873, 9.463], [5.089, 1.95, 5.891], [4.246, 7.287, 10.697], [2.743, 4.19, 9.518], [7.906, 3.385, 8.764], [5.023, 1.825, 14.885], [3.947, 0.714, 7.792], [5.91, 1.972, 12.462], [9.305, 6.053, 7.314], [0.034, 1.258, 9.875], [6.349, 5.993, 7.269], [1.538, 4.435, 12.002], [5.356, 2.897, 11.238], [7.565, 9.588, 8.763], [6.233, 4.165, 5.332], [0.686, 7.304, 11.889], [6.339, 5.727, 5.662], [6.504, 0.295, 8.537], [5.034, 0.748, 9.088], [1.46, 8.605, 11.109], [2.498, 0.951, 5.647], [7.126, 8.416, 7.744], [6.422, 2.822, 6.2], [9.533, 4.225, 5.437], [6.958, 6.406, 11.806], [5.314, 7.1, 9.486], [3.893, 3.362, 11.705], [4.668, 10.383, 10.453], [5.906, 7.376, 7.974], [1.742, 2.812, 19.794], [8.783, 2.974, 19.843], [8.903, 9.576, 18.318], [8.863, 7.02, 23.474], [5.374, 7.786, 19.809], [1.859, 8.275, 21.89], [3.476, 1.144, 16.623], [1.862, 0.3, 22.085], [3.612, 9.687, 22.374], [5.361, 8.275, 21.892], [7.356, 5.497, 18.254], [0.115, 5.871, 23.898], [3.611, 3.064, 23.845], [8.862, 5.548, 22.088], [0.112, 8.31, 23.847], [5.36, 3.024, 21.888], [7.108, 3.063, 23.844], [7.111, 8.313, 23.849], [3.613, 0.624, 23.898], [3.554, 6.491, 15.85], [5.145, 1.123, 18.587], [6.929, 6.3, 16.352], [3.612, 4.435, 22.373], [0.112, 9.685, 22.376], [3.409, 4.058, 20.144], [7.106, 1.161, 16.782], [0.112, 3.062, 23.843], [7.111, 0.623, 23.903], [1.862, 3.025, 21.889], [7.195, 6.936, 19.776], [0.099, 4.243, 20.24], [3.612, 5.873, 23.901], [3.526, 9.386, 20.128], [8.861, 8.275, 21.892], [5.364, 0.299, 22.084], [0.213, 0.233, 18.546], [2.167, 1.076, 18.908], [5.361, 5.549, 22.085], [7.582, 2.185, 14.348], [7.111, 9.686, 22.378], [1.66, 9.168, 18.015], [1.863, 7.02, 23.472], [7.017, 0.007, 18.523], [9.902, 1.462, 17.191], [3.657, 10.265, 18.182], [8.861, 0.299, 22.089], [4.228, 3.994, 17.052], [5.362, 1.77, 23.472], [0.189, 6.888, 20.024], [8.862, 1.771, 23.473], [5.361, 7.02, 23.474], [7.11, 5.874, 23.898], [1.652, 4.069, 18.207], [5.276, 2.224, 16.942], [7.149, 9.359, 20.287], [0.112, 0.623, 23.899], [1.863, 1.772, 23.472], [3.509, 6.826, 19.911], [0.175, 9.436, 20.229], [1.86, 8.046, 19.804], [7.11, 4.436, 22.373], [7.649, 1.486, 19.576], [0.113, 4.436, 22.373], [9.765, 0.129, 14.419], [7.357, 4.364, 20.067], [9.058, 6.659, 18.153], [8.899, 8.102, 19.746], [1.864, 5.55, 22.082], [0.139, 5.456, 18.582], [3.608, 8.314, 23.844], [8.861, 3.024, 21.89], [3.439, 5.21, 18.542], [3.076, 0.702, 14.697], [8.647, 2.679, 16.33], [1.797, 9.682, 15.128], [3.748, 9.028, 16.516], [1.864, 2.097, 14.013], [9.098, 4.051, 17.995], [8.94, 7.604, 10.718], [5.368, 5.356, 15.89], [2.329, 7.848, 16.307], [6.759, 3.755, 16.898], [7.476, 8.223, 11.812], [5.063, 8.191, 11.82], [5.77, 4.227, 14.212], [1.836, 6.634, 17.951], [3.958, 10.378, 13.073], [0.307, 8.954, 13.934], [10.464, 1.711, 19.888], [5.311, 6.015, 18.344], [8.69, 8.648, 13.208], [8.238, 0.479, 13.33], [0.488, 3.294, 13.386], [9.9, 3.587, 14.975], [5.479, 9.084, 18.332], [0.841, 7.418, 15.142], [9.21, 5.205, 11.66]]}, "structure_after_r2SCAN": {"cell_angstrom": [10.5, 10.5, 29.0], "elements": "Si O O O O O O O O O Si Si O Si O O O O O Si O O Si Si Si O O Si O O O O O Si Si Si Si O O O Si O Si O O Si O Si O O O O O O O Si Si O O Si O Si Si O O Si O O O O O Si Hf Hf O Hf Hf O O O Hf O Hf O O O O O O O O O O O Hf Hf O O O O O O O O O O O Hf O O O Hf O Hf Hf O Hf O O Hf O Hf Hf O O Hf O O Hf O O Hf Hf O Hf O O O Hf O Hf O O Hf Zr Zr O O O O O Zr Nb O Nb O O O O Zr O O O Zr Zr O O O O", "tags": "0100100000001111101000011001101000111101010101101010101100100110000111101112121222122222222111221122211212211212121112121222111221112121111212211111111111111111111111111", "positions_angstrom": [[1.001, 0.464, 6.095], [0.653, 9.16, 9.814], [0.733, 9.462, 5.468], [10.414, 1.648, 5.753], [2.864, 8.114, 10.476], [9.079, 9.995, 8.432], [3.467, 5.588, 7.307], [7.79, 6.24, 5.107], [2.524, 7.428, 5.482], [0.857, 7.606, 7.42], [3.625, 1.691, 6.558], [9.263, 5.832, 5.69], [8.68, 0.185, 11.377], [4.967, 9.824, 11.974], [6.47, 4.012, 11.297], [9.671, 2.264, 12.234], [3.742, 5.854, 11.263], [1.061, 4.887, 7.656], [1.34, 9.581, 12.329], [0.24, 6.236, 8.05], [2.949, 3.075, 7.045], [9.174, 3.035, 7.786], [0.988, 7.881, 5.817], [7.624, 5.089, 11.05], [2.897, 4.469, 11.11], [4.939, 6.402, 5.159], [7.831, 2.153, 5.729], [6.046, 2.642, 13.893], [0.283, 6.158, 9.638], [4.55, 7.909, 7.239], [5.185, 2.21, 9.744], [6.599, 3.22, 7.786], [0.977, 0.293, 7.701], [2.572, 4.368, 7.919], [9.296, 1.566, 10.823], [0.076, 10.391, 8.96], [10.025, 6.45, 11.014], [7.081, 9.068, 10.196], [10.41, 6.859, 5.097], [6.487, 9.848, 12.652], [3.802, 6.824, 6.274], [8.14, 2.359, 10.005], [9.294, 2.764, 6.163], [7.887, 4.872, 9.446], [5.089, 1.95, 5.891], [4.235, 7.261, 10.686], [2.751, 4.177, 9.508], [7.906, 3.385, 8.764], [5.081, 1.745, 14.822], [3.947, 0.714, 7.792], [5.898, 1.912, 12.401], [9.305, 6.053, 7.314], [0.05, 1.237, 9.873], [6.349, 5.993, 7.269], [1.55, 4.394, 11.983], [5.35, 2.865, 11.203], [7.565, 9.588, 8.763], [6.233, 4.165, 5.332], [0.657, 7.274, 11.867], [6.339, 5.727, 5.662], [6.504, 0.295, 8.537], [5.028, 0.726, 9.084], [1.439, 8.571, 11.092], [2.498, 0.951, 5.647], [7.126, 8.416, 7.744], [6.422, 2.822, 6.2], [9.533, 4.225, 5.437], [6.93, 6.354, 11.802], [5.306, 7.083, 9.476], [3.898, 3.335, 11.686], [4.664, 10.352, 10.437], [5.906, 7.376, 7.974], [1.817, 2.764, 19.633], [8.865, 2.924, 19.68], [8.993, 9.501, 18.138], [8.943, 6.946, 23.295], [5.459, 7.757, 19.623], [1.939, 8.2, 21.71], [3.485, 1.271, 16.609], [1.942, 0.225, 21.905], [3.692, 9.612, 22.194], [5.442, 8.2, 21.712], [7.442, 5.45, 18.091], [0.195, 5.796, 23.718], [3.692, 2.989, 23.666], [8.942, 5.473, 21.909], [0.192, 8.236, 23.667], [5.44, 2.949, 21.709], [7.188, 2.988, 23.665], [7.191, 8.238, 23.67], [3.693, 0.549, 23.719], [3.685, 6.653, 15.718], [5.254, 1.077, 18.454], [7.055, 6.254, 16.172], [3.692, 4.361, 22.194], [0.192, 9.611, 22.197], [3.5, 3.986, 19.949], [7.159, 1.115, 16.602], [0.192, 2.988, 23.663], [7.191, 0.549, 23.724], [1.942, 2.951, 21.709], [7.268, 6.879, 19.598], [0.183, 4.182, 20.059], [3.693, 5.798, 23.721], [3.624, 9.323, 19.949], [8.941, 8.2, 21.712], [5.444, 0.224, 21.905], [0.281, 0.192, 18.409], [2.237, 0.991, 18.825], [5.441, 5.475, 21.906], [7.606, 2.241, 14.232], [7.191, 9.611, 22.199], [1.793, 9.106, 17.844], [1.943, 6.945, 23.292], [7.102, -0.063, 18.316], [9.965, 1.413, 17.058], [3.747, 10.27, 18.035], [8.941, 0.224, 21.91], [4.282, 4.011, 16.862], [5.442, 1.696, 23.293], [0.283, 6.818, 19.851], [8.942, 1.696, 23.294], [5.441, 6.946, 23.295], [7.19, 5.799, 23.719], [1.734, 4.021, 18.036], [5.34, 2.238, 16.839], [7.195, 9.294, 20.078], [0.192, 0.548, 23.72], [1.943, 1.698, 23.292], [3.604, 6.767, 19.746], [0.258, 9.361, 20.044], [1.956, 7.978, 19.646], [7.19, 4.362, 22.194], [7.786, 1.409, 19.344], [0.193, 4.361, 22.193], [9.682, 0.072, 14.353], [7.43, 4.295, 19.89], [9.148, 6.611, 17.984], [8.981, 8.032, 19.569], [1.945, 5.476, 21.902], [0.226, 5.404, 18.408], [3.688, 8.239, 23.664], [8.941, 2.95, 21.71], [3.504, 5.173, 18.379], [3.133, 0.537, 14.774], [8.694, 2.632, 16.222], [1.604, 9.679, 15.116], [3.741, 9.28, 16.144], [1.923, 1.923, 13.983], [9.184, 4.003, 17.838], [8.902, 7.545, 10.673], [5.421, 5.412, 15.769], [2.354, 7.919, 16.144], [6.827, 3.727, 16.8], [7.453, 8.17, 11.793], [5.059, 8.153, 11.803], [5.723, 4.191, 14.119], [1.92, 6.603, 17.772], [3.928, 10.281, 13.058], [0.238, 8.887, 13.864], [10.541, 1.653, 19.728], [5.388, 5.984, 18.123], [8.668, 8.533, 13.166], [8.18, 0.486, 13.289], [0.598, 3.167, 13.374], [9.979, 3.528, 14.908], [5.514, 9.022, 18.094], [0.934, 7.333, 15.018], [9.198, 5.167, 11.635]]}, "run_times": ["melt and quench of 2 cells with the learned potential PET-MAD, 64 runs (169 atoms): 2,537 to 5,374 s each on 4 vCPUs (AMD EPYC, Intel Xeon).", "r²SCAN relaxation, 128 runs (169 atoms): 93 to 1,081 s each on 16 vCPUs (AMD EPYC, Intel Xeon).", "HSE06 single point, 4 runs (169 atoms): 486 to 819 s each on 16 vCPUs (AMD EPYC, Intel Xeon)."]}